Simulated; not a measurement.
{"formula": "NiCu7", "space_group": "Fm-3m", "property": "dilute substitutional solute", "of": {"solute": "Sn"}, "method": {"name": "r²SCAN supercell, relaxed in a fixed cell and corrected for its strain", "program": "dft", "known_error": "In pure non-magnetic metals, plain r²SCAN missed 22 measured heats of solution by 0.13 eV on average and up to 0.5, 32 changes of volume by 0.6 Å³ and up to 3.8, with transition metals' the worst, and 18 bindings with a vacancy by 0.07 eV and up to 0.2, and all three heats at saturation were 0.3 to 0.7 eV too high; no compound was checked."}, "notes": ["One atom of Sn took the place of one of Cu or Ni in a supercell of 64 atoms that repeats every 10.1 Å, and the atoms were relaxed in the fixed cell. Each of three unlike sites was calculated.", "An element's sites are numbered in the order in which the structure lists them."], "values": {"replaces": "Cu", "site": ["Cu", "24d", 0, 0.25, 0.25], "heat_of_solution_from_its_element_eV": 0.23, "chemical_potential_of_the_replaced_atom_for_that_heat_from_its_element_eV": 0.0, "heat_of_solution_at_saturation_eV": 0.77, "change_of_volume_Å3_per_solute_atom": 9.9}, "structure": {"cell": {"a": 7.119}, "sites": [["Ni", "4a", 0, 0, 0], ["Cu", "4b", 0.5, 0.5, 0.5], ["Cu", "24d", 0, 0.25, 0.25]], "relaxed_in": "r²SCAN", "starting_structure": "a calculated one from the Alexandria database"}, "ground_state": {"method": "r²SCAN", "program": "dft", "energy_above_hull_meV_per_atom": 6, "magnetic_order": "none"}, "notes_on_the_results": {"notes": ["Its heat of solution on Cu2 is 0.23 eV, counted from grey Sn (space group Fd-3m). That is for the growth of the host that favours the solute most, with a chemical potential, counted from the element at 0 K, of 0.00 eV for Cu, in equilibrium with elemental Cu. The heat would be 0.40 eV on Ni and 0.66 eV on Cu1, in the growth that favours each. At saturation the heat on Cu2 is 0.77 eV, with chemical potentials, counted from the elements at 0 K, of −0.54 eV for Sn and 0.00 eV for Cu, in equilibrium with elemental Cu, elemental Ni and solid Ni₃Sn₂ from the Materials Project. The higher the heat at saturation, the less dissolves. r²SCAN puts grey tin about 0.1 eV too low beside the metal, which raises a heat that is counted from it.", "With the Sn on Cu2, relaxing moves the nearest atoms: 2 Ni by 0.03 Å outwards; 10 Cu by 0.08 Å outwards. The Sn stays on the site, and as nearest neighbours has 2 Ni at 2.55 Å and 10 Cu at 2.60 Å. By the cell's stress and the host's bulk modulus, each atom of Sn would swell the crystal by 9.9 Å³, or 87% of a mean atom's volume. For the fixed cell's strain, 0.05 eV has been taken off its energy there. For a large misfit, larger cells changed the heats by up to 0.2 eV in our three tests, and may change them by more. This state has no moments, and no run started with one on the solute.", "On Ni the Sn would change the volume by +11.6 Å³, and has 12 Cu at 2.60 Å. On Cu1 it would change the volume by +10.2 Å³, and has 12 Cu at 2.59 Å.", "No site between the atoms was calculated. Each cell was relaxed again after the Sn had been pushed 0.3 Å off its place, so that no symmetry could hold it. That gained no more than 0.02 eV. A lower form may still have been missed. Zero-point motion and the entropy of vibrations are left out."]}, "run_times": {"this_property": ["Choice of a supercell: 3 s on 16 vCPUs (AMD EPYC).", "r²SCAN single point (8 atoms, 12×12×12 k-mesh): 12 s on 4 vCPUs (Intel Xeon 6975P-C).", "r²SCAN single point, 2 runs (8 atoms, 12×12×12 k-mesh): 10 s each on 4 vCPUs (AMD EPYC).", "r²SCAN single point, 6 runs (64 atoms): from 34 s (3×3×3 k-mesh, spin-polarised) to 2.2 min (6×6×6 k-mesh) on 16 vCPUs (AMD EPYC), summing to 6.4 min.", "r²SCAN relaxation in a fixed cell, 9 runs (64 atoms, 3×3×3 k-mesh): from 21 s to 2.2 min (both of those: 4 steps) on 16 vCPUs, summing to 9.0 min.", "Together these used 4.2 vCPU-hours.", "Its runs, timed or not, include those on the perfect crystal, but not any shared ones behind its elements' energies and its competing phases."]}}